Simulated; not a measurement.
{"material": "amorphous GeO₂", "nominal_atomic_percent": {"Ge": 33.33, "O": 66.67}, "how_its_cells_were_made": "The learned potential PET-MAD-S 1.6 cooled 6 melts of about 99 atoms (starting temperature 3300 to 3700 K) at 73 to 82 K/ps, with its pressure corrected to DFT's, to 45% of their starting temperature, and then to 300 K in a few ps. VASP, in r²SCAN+rVV10 without spin, then relaxed each glass's atoms and volume at 0 K. Springs kept the hot anions from pairing. So fast a quench leaves more disorder than a real glass has, and the composition may really crystallise or unmix.", "cell": "Number 6 of 6. One cell's values scatter about the glass's.", "atoms_in_the_cell": {"Ge": 33, "O": 66}, "structure": {"method": "A learned potential's quench, last relaxed in r²SCAN+rVV10 by our DFT code.", "cubic_cell_side_angstrom": 11.514, "positions_angstrom": {"Ge": [[9.38, 8.24, 10.9], [4.92, 3.18, 3.84], [9.77, 2.77, 9.71], [6.74, 6.82, 0.09], [2.8, 4.65, 0.71], [7.14, 9.48, 4.17], [9.5, 3.14, 3.78], [3.32, 9.56, 9.23], [5.27, 2.85, 0.79], [8.93, 0.16, 2.69], [6.33, 10.8, 8.73], [0.65, 4.35, 2.83], [0.72, 5.84, 7.07], [6.68, 10.45, 1.44], [10.33, 3.92, 6.8], [2.73, 10.72, 5.07], [11.04, 10.87, 4.41], [10.98, 0.12, 7.23], [9.25, 11.27, 9.87], [4.93, 2.14, 9.21], [7.18, 4.34, 9.29], [8.9, 6.67, 8.1], [2.71, 7.44, 2.4], [2.83, 5.42, 4.7], [10.92, 8.66, 6.42], [3.29, 7.92, 6.52], [2.47, 0.74, 7.94], [0.57, 5.19, 10.21], [5.29, 0.28, 3.94], [7.22, 4.62, 2.29], [6.63, 8.37, 6.85], [4.35, 8.82, 0.39], [0.01, 6.99, 1.19]], "O": [[6.93, 3.32, 1.13], [1.0, 7.88, 2.36], [2.68, 6.35, 1.04], [8.58, 1.8, 3.17], [8.82, 4.52, 2.96], [2.74, 6.16, 6.33], [10.02, 1.22, 10.52], [1.26, 5.73, 8.7], [6.05, 4.47, 3.6], [7.39, 8.17, 5.26], [8.44, 10.64, 4.03], [10.12, 2.67, 7.99], [7.11, 6.24, 1.69], [3.61, 11.42, 3.74], [5.69, 0.85, 8.32], [5.44, 10.19, 0.26], [10.38, 0.48, 5.62], [6.75, 9.04, 2.5], [7.0, 10.03, 7.31], [0.65, 7.42, 6.35], [5.82, 10.41, 4.87], [3.58, 6.65, 3.71], [10.01, 9.8, 10.43], [5.01, 7.79, 6.54], [0.55, 4.18, 6.43], [5.09, 7.31, 11.47], [2.68, 8.43, 8.07], [2.79, 8.96, 5.2], [10.65, 4.17, 10.29], [3.61, 3.88, 4.78], [2.14, 3.79, 2.11], [1.18, 5.39, 4.14], [4.47, 4.36, 0.38], [2.99, 8.98, 10.84], [1.84, 4.19, 10.87], [11.2, 3.01, 3.38], [5.51, 1.82, 4.75], [7.21, 7.3, 8.08], [0.8, 1.17, 7.69], [10.34, 5.66, 7.3], [10.65, 11.39, 2.79], [5.07, 9.63, 9.1], [0.46, 6.73, 11.03], [9.59, 6.97, 9.7], [7.65, 8.29, 11.26], [3.3, 2.17, 8.53], [9.31, 3.48, 5.48], [11.23, 5.35, 1.75], [10.05, 7.88, 0.97], [0.19, 10.02, 7.22], [10.69, 9.19, 4.77], [2.54, 11.11, 9.25], [8.21, 4.96, 8.04], [5.61, 3.71, 8.83], [8.05, 2.96, 9.94], [6.17, 0.31, 2.43], [9.47, 8.12, 7.17], [9.52, 11.49, 8.16], [1.2, 11.26, 4.56], [5.06, 1.78, 10.95], [3.25, 11.45, 6.58], [4.48, 2.41, 2.3], [8.31, 11.08, 1.14], [7.04, 5.51, 10.54], [3.71, 8.8, 2.01], [7.51, 11.06, 10.0]]}}, "density": {"method": "The volume that VASP's r²SCAN+rVV10 gave after the learned potential's quench.", "known_error": "It was 4% from the measured density (root mean square) in 45 oxide glasses and dense films.", "g_per_cm3": 3.76}, "thermal_conductivity": {"method": "Calculated by the harmonic theory of Allen and Feldman, in r²SCAN+rVV10 without spin, by our plane-wave PAW DFT code. That relaxed the cell's atoms again at its volume, to 0.003 eV/Å, and found its force constants by perturbation theory, at 500 eV and Γ. They were interpolated to 4×4×4 wavevectors, with the long-ranged forces of the Born charges. A mode's diffusivity sums its couplings to the others by the heat flux, and we gave that sum's delta function a Gaussian's standard deviation of 1.1 meV, which is four spacings of the lower half of the modes. The modes have Bose–Einstein statistics, and the structure is frozen at every temperature. Anharmonicity, the long free paths of sound waves, any electrons' heat and a film's interfaces are left out.", "known_error": "It usually reads low, and it failed its check on films. For about 55 bulk oxide glasses at room temperature, it gave a median 0.8 of the measured value, and 0.65 to 1.1 for eight in ten. About a quarter of those were measured as diffusivities, which we multiplied by our own heat capacities. For 19 oxide and nitride films the median was 0.8 too, but that range was 0.5 to 1.6, and it predicted the changes between one laboratory's films no better than assuming none. In–Zn and In–Ga–Zn oxides read 0.45 to 0.75, and no oxide of Hf or Zr could be checked. Other temperatures are nearly unchecked, and the cold values can be much lower still, as Si₃N₄'s was at 100 K.", "at_300_k_w_per_m_k": 0.563, "along_x_y_and_z_at_300_k_w_per_m_k": [0.612, 0.56, 0.518], "by_temperature_w_per_m_k": {"100 K": 0.354, "150 K": 0.445, "200 K": 0.5, "250 K": 0.537, "300 K": 0.563, "400 K": 0.599, "500 K": 0.62, "600 K": 0.634}}, "dielectric_response": {"method": "Perturbation theory in r²SCAN+rVV10 by our DFT code, on a shifted 2×2×2 mesh, with the ions' part from the harmonic modes at Γ. One soft mode can dominate that part in a cell.", "known_error": "These weren't themselves checked against measurements. In 356 oxide cells both constants were a median 2% above those of a method in VASP, whose static constant erred by about 25% against measured oxides. That one was 1.6 to 1.8 times too high for five of nine films with much La or Zr, and only 0.4 to 0.6 of the four highest measured constants, those of Nb₂O₅, SrTa₂O₆, LaLuO₃ and a bismuth borate.", "electronic_dielectric_constant": 2.69, "static_dielectric_constant": 5.83, "mean_born_charges_e": {"Ge": 3.28, "O": -1.64}}, "run_times": ["r²SCAN+rVV10 relaxation, perturbation theory with a field and Allen–Feldman sums in our DFT code (99 atoms): 656 s on 16 vCPUs (AMD EPYC)."]}